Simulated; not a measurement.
{"formula": "Cs3Na2UCl9", "space_group": "P-3m1", "property": "orbital make-up of the electronic states", "method": {"name": "r²SCAN+U (U = 1 eV on uranium), with Löwdin's projections of the states", "program": "dft", "known_error": "We haven't tested it with a U on an f shell, and without a U another choice of orbitals often changes a share by 10 to 60% of itself, and typically moves a centre by 0.1 eV, or by 0.3 for an early metal's d and 0.7 for a metal's p."}, "notes": ["The DFT code projects the states on free atoms' orbitals, made orthogonal by Löwdin's method, and our own script averages over energy, so counts and shares are approximate.", "A shell's centre is the mean energy of the middle 80% of its filled states, over all its element's atoms, and its marks are the means around their 10% and 90% points. Its count includes its share of the bonds, so a formally empty shell has one too.", "Energies are from the valence-band top, and states are counted down to −12 eV, or −17 for Cs 5p, U 6d and Cl 3p. A shell may have gaps between its marks, so its centre is a mean and needn't be a level. Weight in a distant band can pull a mark far out, and the centre too.", "The U lowers the filled states of the shell that it acts on and raises the empty ones, so these figures depend on its size.", "In reality the 5f states of U are much changed by spin–orbit coupling and by correlation, which are left out, so their figures are only a rough guide.", "The shares of the highest filled and the lowest empty state are means over any states that are degenerate with them. Those within 0.3 eV can differ, since a flatter band nearby can outweigh that state.", "The rest of the states lies in shells that aren't named, such as most elements' outer s, or in no orbital, as between the atoms. Most metals' empty p shells aren't projected on, so their neighbours' counts and shares take in part of that weight.", "The empty d shell of Cs isn't projected on, so the other atoms' shares take in part of that weight.", "The d shell of U is wide enough to take in part of the neighbours' states, so its weight in the filled states can be too high.", "These states are calculated without spin–orbit coupling, which would split Cs 5p.", "The remaining notes are on the crystal's structure and ground state.", "The ground state's moments on uranium are the spins alone, without the orbital moments that spin–orbit coupling brings. The real moments on uranium, and their order, may be quite different, or they may vanish.", "In our tests on UO₂, CeO₂ and CeF₃, the gap in r²SCAN+U was about 1 to 3 eV too narrow (against the measured gaps in Chen and Kaltsoyannis, J. Phys. Chem. C 126, 11426, 2022; Lukens et al., Chemical Science, 2023; and Itoh et al., Journal of Luminescence, 2009).", "With spin–orbit coupling a gap in r²SCAN+U is usually too narrow, so it needn't be nearer the real one than the gap without.", "r²SCAN+U can choose the wrong magnetic order, or give one to a crystal that really has none."], "caution": "The crystal's structure or ground state is in some doubt; see the notes after the results.", "values": {"filled_shells": {"Cs 5p": {"electrons_per_atom": 6.0, "centre_eV": -6.68, "lower_mark_eV": -6.8, "upper_mark_eV": -6.6}, "U 6d": {"electrons_per_atom": 2.2, "centre_eV": null, "lower_mark_eV": null, "upper_mark_eV": -2.8}, "U 5f": {"electrons_per_atom": 2.8, "centre_eV": -0.83, "lower_mark_eV": -2.4, "upper_mark_eV": 0.0}, "Cl 3p": {"electrons_per_atom": 5.6, "centre_eV": -1.85, "lower_mark_eV": -3.3, "upper_mark_eV": -0.5}}, "shares_within_0.3_eV_of_the_valence_band_top_percent": {"Cl 3p": 66, "U 5f": 33, "the rest": 1}, "shares_within_0.3_eV_of_the_conduction_band_bottom_percent": {"U 5f": 86, "Cl 3p": 12, "the rest": 2}, "shares_of_the_highest_filled_state_percent": {"U 5f": 79, "Cl 3p": 20, "the rest": 1}, "shares_of_the_lowest_empty_state_percent": {"U 5f": 87, "Cl 3p": 10, "the rest": 3}, "other_spins_edge_below_the_valence_band_top_eV": 0.08, "other_spins_edge_above_the_conduction_band_bottom_eV": 0.91, "top_and_bottom_have_opposite_spins": false}, "structure": {"cell": {"a": 7.661, "c": 9.554}, "sites": [["Cs", "1a", 0, 0, 0], ["Cs", "2d", "1/3", "2/3", 0.2784], ["Na", "2d", "1/3", "2/3", 0.8507], ["U", "1b", 0, 0, 0.5], ["Cl", "3e", 0.5, 0, 0], ["Cl", "6i", 0.1625, 0.8375, 0.6577]], "relaxed_in": "r²SCAN+U (U = 1 eV on uranium)", "starting_structure": "a calculated one from the Alexandria database"}, "ground_state": {"method": "r²SCAN+U", "program": "dft", "energy_above_hull_meV_per_atom": 25, "magnetic_order": "ferromagnetic", "kind_of_order_is_decided_in_this_method": false}, "notes_on_the_results": {"notes": ["Part of U 6d lies far down, among the s bands, which pull its lower mark down to −14.7 eV, and can pull its centre too, which comes out at −5.28 eV, so neither is given as a value.", "The highest energy at which Cs 5p holds most of the states is −6.54 eV, and the next band begins 2.60 eV above that.", "The remaining notes are on the crystal's structure and ground state.", "The magnetic order is undecided, since the lowest states are too close to rank with confidence. The spins lie 7.7 Å or more apart and hardly couple, so they would be paramagnetic at all but the lowest temperatures.", "The gap depends on the order: in r²SCAN+U and on the same k-points, another state, with opposed spins and no net moment, has a gap that is 0.05 eV wider.", "An order of the f orbitals shifts atoms by up to 0.01 Å, which is averaged out in the structure that is given.", "The electrons with a U may settle in several states, and this is the lowest that a search found in this cell."]}, "run_times": {"this_property": ["r²SCAN+U single point with density of states (15 atoms, 48 k-points, 486-point k-mesh for the density of states, spin-polarised): 1.7 min on 16 vCPUs (Intel Xeon)."]}}